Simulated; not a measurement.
{"formula": "ScAlO3", "space_group": "Pnma", "property": "the bulk modulus, at the volume where the RPA's energy is least", "method": {"name": "the RPA on the bulk modulus, starting from the crystal as relaxed in r²SCAN", "program": "VASP 6.6.1; our DFT code", "by_quantity": ["bulk modulus: RPA"], "in_general": "Exact exchange plus correlation in the random-phase approximation (RPA), on r²SCAN's orbitals, at five volumes, without vibrations. The ground state's own method gives the curve's shape. Against measurements listed by Goldzak et al. (2022) and Levämäki et al. (2014), it missed on average by 2% for seven simple insulators, 4% for ten nonmagnetic transition metals and 7% for five soft metals. r²SCAN missed by 3, 8 and 6%. VASP gives the exchange and correlation energies, or our DFT code for a soft metal, and in a check the other repeats them. Our own scripts choose the cells, combine and extrapolate the runs, and fit the curve.", "caveats": ["The correlation of the outer core of aluminium is left out. In our earlier tests, on PBE's orbitals, that left the volume too large by 0.7% in AlP, 1.1% in AlN and 2.5% in AlAs, and the error allows for it.", "The error is judged from the energies' scatter and their changes with the settings, and from the error of the volume, on which a modulus depends steeply. It leaves out the RPA's own error."]}, "notes": ["VASP calculated the energy by the RPA, with exact exchange, on r²SCAN's orbitals, at 7.60, 8.40, 9.28, 10.26 and 11.34 Å³ per atom. The cell's shape changes as it does under a slight pressure in r²SCAN. At each volume, r²SCAN relaxed the atoms.", "The correlation of the outer core of aluminium is left out. In our earlier tests, on PBE's orbitals, that left the volume too large by 0.7% in AlP, 1.1% in AlN and 2.5% in AlAs, and the error allows for it.", "The error is judged from the energies' scatter and their changes with the settings, and from the error of the volume, on which a modulus depends steeply. It leaves out the RPA's own error. The calculations went as far as 24 k-points."], "values": {"bulk_modulus_by_the_RPA_in_GPa": 227}, "structure": {"cell": {"a": 5.223, "b": 7.211, "c": 4.928}, "sites": [["Sc", "4c", 0.0695, 0.25, 0.4783], ["Al", "4a", 0, 0, 0], ["O", "4c", 0.4555, 0.25, 0.6208], ["O", "8d", 0.1948, 0.5617, 0.6916]], "relaxed_in": "r²SCAN", "starting_structure": "a measured one from the Crystallography Open Database"}, "notes_on_the_results": {"notes": ["Bulk modulus by the RPA: 227 ± 12 GPa, at zero pressure and without vibrations. That is at 9.37 Å³ per atom, where its energy is least.", "From the same cells r²SCAN gives 226 GPa, at its own 9.28 Å³ per atom. The two methods' own moduli differ by no more than the error, so this doesn't settle which is the larger.", "At those volumes the RPA's energy lies 345, 87, 0, 59 and 206 meV per atom above the lowest of them, and r²SCAN's figures are 307, 71, 0, 60 and 223.", "r²SCAN's curve is scaled and tilted to fit the RPA's energies, which scatter about it by 5.0 meV per atom. The symmetry is kept, so nothing here tests whether the crystal is stable."], "on_the_method": {"uncertainty_of_the_calculation": {"bulk modulus": "12 GPa"}}}, "run_times": {"this_calculation": ["Our DFT code, r²SCAN relaxation in a fixed cell, 8 runs (20 atoms, 216 k-points): from 6 s (1 step) to 39 s (6 steps) on 16 vCPUs, summing to 3.0 min."]}}